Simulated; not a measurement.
{"formula": "GeAsTe2", "space_group": "Pmmm", "property": "surface energy and work function", "of": {"face": "(0 0 1)", "termination": "half a plane of GeTe, with AsTe at 2.96 Å beneath it as cut"}, "method": {"name": "r²SCAN+rVV10 on a slab", "program": "dft", "known_error": "In our r²SCAN tests, work functions were 0.2 eV too low on average and up to 0.7 (37 faces of 16 crystals), and five elements' mean surface energies within 21% of measurement; compounds' are untested."}, "notes": ["The surface stress is rough: in our test on one face of a metal, it went from 0.8 to 1.9 N/m with the mesh and the thickness.", "The cut leaves half of one plane on each side, and a face that ends in a whole plane can have very different values.", "The cut breaks 17.3 Ge–Te (2.94 to 2.96 Å) and 5.8 As–Te (2.96 Å) bonds per nm², for the two new faces together.", "The slab is bare and stoichiometric. A learned potential (PET-OMat) chose its cut and starting positions, from which r²SCAN+rVV10 relaxed it. A reconstruction may have been missed, and no other thickness was tried.", "The values leave out spin–orbit coupling."], "caution": "Some of these results are doubtful; see the notes after them.", "structure": {"cell": {"a": 4.137, "b": 4.186, "c": 5.913}, "sites": [["Ge", "1a", 0, 0, 0], ["As", "1h", 0.5, 0.5, 0.5], ["Te", "1c", 0, 0, 0.5], ["Te", "1f", 0.5, 0.5, 0]], "relaxed_in": "r²SCAN+rVV10", "starting_structure": "a calculated one from the Alexandria database", "slab": {"atoms": 24, "thickness_A": 17.7, "surface_cell": {"a": 4.14, "b": 8.37, "gamma": 90.0}}}, "values": {"surface_energy_J_per_m2": 0.38, "work_function_eV": 4.58, "tensile_surface_stress_averaged_over_directions_N_per_m": 1.4, "outer_atoms_move_out_from_slab_middle_A": {"Ge": -0.2, "Te": -0.11}}, "ground_state": {"method": "r²SCAN+rVV10", "program": "dft", "energy_above_hull_meV_per_atom": 109, "magnetic_order": "none"}, "notes_on_the_results": {"notes": ["The atoms of so soft a crystal can stay where the learned potential left them, with forces under the limit, so the outer atoms' moves are unsure.", "Another cut of this face gives 0.39 J/m², as the mean of its two sides.", "The remaining notes are on the crystal's structure and ground state.", "The crystal's structure is within 0.1 Å of space group P4/mmm.", "The crystal's relaxation began in space group Pmm2 with 4 atoms in the primitive cell, and ended within 0.03 Å of the higher symmetry of space group Pmmm."]}, "run_times": {"this_property": ["The learned potential PET-OMat, first guess at the structure, which DFT may not use (4 atoms): 7 s on 4 vCPUs (AMD EPYC).", "The learned potential PET-OMat, screening and relaxations of candidate slabs, 3 runs (at most 112 atoms): from 34 s (1 face) to 4.2 min (13 faces) on 16 vCPUs (AMD EPYC), summing to 5.4 min.", "r²SCAN+rVV10 relaxation in a fixed cell, 5 runs (cell with vacuum): from 22 s (12 atoms, 81 k-points, 6 steps) to 3.5 min (48 atoms, 21 k-points, 8 steps) on 16 vCPUs (AMD EPYC), summing to 9.6 min.", "r²SCAN+rVV10 single point, 3 runs: from 68 s (4 atoms, 2,128 k-points) to 5.0 min (20 atoms, 112 k-points, cell with vacuum) on 4 vCPUs (Intel Xeon 6975P-C), summing to 9.4 min.", "r²SCAN+rVV10 single point, 5 runs: from 9 s (4 atoms, 2,002 k-points) to 2.2 min (48 atoms, 50 k-points, cell with vacuum) on 16 vCPUs, summing to 5.0 min.", "r²SCAN+rVV10 single point (48 atoms, 50 k-points, cell with vacuum): 7 s on one H100 GPU.", "Together these used 6.0 vCPU-hours and 7 s of an H100.", "These runs were for 5 cuts of its faces together."]}}